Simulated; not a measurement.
{"formula": "LaEu2Pt3Pb3", "space_group": "Amm2", "property": "relaxed structure and formation energy", "method": {"name": "r²SCAN", "program": "our DFT code", "known_error": "On alloys and other crystals with few anions or none in our tests, it missed measured formation enthalpies by 0.05 eV per atom and volumes by 1.5% on average. Its competing phases and elements may have used any of our builds. Put on one zero, their energies agreed within 0.13 meV per atom in nine of ten, but about one magnetic run in fifty ended in another state."}, "notes": ["A learned potential took the relaxation's first steps, and DFT finished it. No distortion of lower symmetry was looked for, except any that an order of spins or orbitals brings, so the crystal may be unstable against one.", "The hull is built from a list of measured and predicted phases of these elements, in the same method. Most of those were relaxed by a learned potential and then loosely by DFT, which in a few left the potential's cell as it was.", "In our tests the cohesive energies of 22 transition metals missed by 0.4 eV per atom on average, and a compound carries its elements' errors in proportion.", "Without spin–orbit coupling, which lowers free atoms of Tl, Pb, Bi and Po, the cohesive energy is too high.", "The states at the Fermi level are averaged over about 0.1 eV.", "A label such as Pt1 counts that element's sites, in the structure's order.", "Our list of phases has no other structure of this formula, so none was compared.", "r²SCAN puts Eu's filled 4f levels too high, which narrows the gap of a compound of divalent Eu or closes it, and its volume can be 5% too small.", "r²SCAN can choose the wrong magnetic order in a metal."], "values": {"formation_energy_eV_per_atom": -0.9, "energy_above_hull_meV_per_atom": 0, "cohesive_energy_eV_per_atom": 4.65, "band_gap_eV": 0.0, "states_at_fermi_level_per_eV_per_atom": 0.93, "unenhanced_sommerfeld_coefficient_mJ_per_K2_per_mol_of_atoms": 2.2, "density_g_per_cm3": 12.4, "volume_Å3_per_atom": 24.54, "magnetic_order": "antiferromagnetic", "kind_of_order_is_decided_in_this_method": true, "net_moment_μB_per_formula_unit": 0.0, "formation_energy_with_spin_orbit_eV_per_atom": -0.881, "band_gap_with_spin_orbit_eV": 0.0, "states_at_fermi_level_with_spin_orbit_per_eV_per_atom": 0.99, "dimensions_of_bonding": 3, "is_polar": true, "nearest_neighbours_Å": {"Pt–Pb": 2.89, "La–Pt": 3.08, "Eu–Pt": 3.17}, "neighbours": {"La": "5 Pt (4 at 3.08 and 1 at 3.18 Å) and 6 Pb (2 at 3.37 and 4 at 3.55 Å)", "Eu": "5 Pt (2 at 3.17, 2 at 3.20 and 1 at 3.23 Å) and 6 Pb (2 at 3.32, 2 at 3.46 and 2 at 3.48 Å)", "Pt1": "6 Pb (4 at 2.89 and 2 at 2.90 Å), 1 La at 3.18 Å and 2 Eu at 3.23 Å", "Pt2": "3 Pb (1 at 2.94, 1 at 2.97 and 1 at 2.98 Å), 2 La at 3.08 Å and 4 Eu (2 at 3.17 and 2 at 3.20 Å)", "Pb1": "4 Pt (2 at 2.90 and 2 at 2.97 Å), 2 La at 3.37 Å, 2 Pb at 3.44 Å and 4 Eu at 3.48 Å", "Pb2": "4 Pt (2 at 2.89, 1 at 2.94 and 1 at 2.98 Å), 4 Eu (2 at 3.32 and 2 at 3.46 Å), 2 Pb at 3.44 and 3.56 Å and 2 La at 3.55 Å"}, "lowest_mixture_of_other_formulas": [{"formula": "EuPtPb", "space_group": "P-62m", "share_of_atoms": 0.5, "formation_energy_eV_per_atom": -0.839, "structure_is_from": "OQMD"}, {"formula": "La2EuPt3Pb3", "space_group": "Amm2", "share_of_atoms": 0.5, "formation_energy_eV_per_atom": -0.961, "structure_is_from": "OQMD"}], "energy_above_that_mixture_meV_per_atom": 0}, "structure": {"cell": {"a": 4.155, "b": 13.52, "c": 7.864}, "sites": [["La", "2a", 0, 0, 0], ["Eu", "4d", 0, 0.2045, 0.3827], ["Pt", "2a", 0, 0, 0.5952], ["Pt", "4e", 0.5, 0.1615, 0.082], ["Pb", "2b", 0.5, 0, 0.3376], ["Pb", "4e", 0.5, 0.1316, 0.7119]], "relaxed_in": "r²SCAN", "before_relaxation": {"source": "a calculated one from the Open Quantum Materials Database", "space_group": "Amm2", "cell": {"a": 4.059, "b": 13.655, "c": 7.985}, "sites": [["La", "2a", 0, 0, 0], ["Eu", "4d", 0, 0.2044, 0.3833], ["Pt", "2a", 0, 0, 0.5946], ["Pt", "4e", 0.5, 0.1617, 0.082], ["Pb", "2b", 0.5, 0, 0.3358], ["Pb", "4e", 0.5, 0.1345, 0.7129]]}}, "notes_on_the_results": {"notes": ["The values with spin–orbit coupling rest on a further run, with no atom moved and the spins started along c. All the others leave it out. In our tests on six compounds, our DFT code and VASP differed by 0.01 eV per atom on average in the coupling's effect on the formation energy. The coupling's change in the states at the Fermi level is only rough, above all near a band's edge, since its tetrahedra aren't corrected for the bands' curvature.", "The formation energy is relative to double hcp La, distorted bcc Eu (antiferromagnetic in r²SCAN), fcc Pt and fcc Pb.", "The relaxed crystal is itself among the listed phases, one from OQMD."]}, "run_times": {"relaxation_and_ground_state": ["The learned potential PET-OMat, first guess at the structure, which DFT may not use (9 atoms): 12 s on 4 vCPUs (AMD EPYC).", "Our DFT code, r²SCAN single point, 5 runs (9 atoms, spin-polarised): from 35 s (54 k-points) to 59 s (240 k-points, light settings) on 4 vCPUs (Intel Xeon), summing to 3.9 min.", "Our DFT code, r²SCAN single point, 13 runs (spin-polarised): from 17 s (18 atoms, 72 k-points, light settings) to 80 s (18 atoms, 210 k-points) on 16 vCPUs, summing to 7.6 min.", "Our DFT code, r²SCAN relaxation (9 atoms, 180 k-points, spin-polarised, 4 steps): 32 s on 16 vCPUs (Intel Xeon).", "Our DFT code, r²SCAN single point with band energies (18 atoms, 210 k-points, bands at 124 k-points, spin-polarised): 2.6 min on 16 vCPUs (Intel Xeon).", "Our DFT code, r²SCAN single point with density of states (18 atoms, 48 k-points, 384-point k-mesh for the density of states, spin-polarised): 2.4 min on 16 vCPUs (Intel Xeon).", "Our DFT code, r²SCAN+SOC single point with density of states (18 atoms, 48 k-points, 384-point k-mesh for the density of states): 2.3 min on 16 vCPUs (Intel Xeon).", "Together these used 4.4 vCPU-hours."]}}